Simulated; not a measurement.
{"formula": "Mg2InSn3", "space_group": "P4/mmm", "property": "orbital make-up of the electronic states", "method": {"name": "r²SCAN, with Löwdin's projections of the states", "program": "our DFT code", "known_error": "In our tests on 61 crystals, our DFT code and VASP agreed within 0.05 eV on a centre and 1 point on a share nine times in ten, but another choice of orbitals often changes a share by 10 to 60% of itself, and typically moves a centre by 0.1 eV, or by 0.3 for an early metal's d and 0.7 for a metal's p."}, "notes": ["Our DFT code projects the states on free atoms' orbitals, made orthogonal by Löwdin's method, and our own script averages over energy, so counts and shares are approximate.", "A shell's centre is the mean energy of the middle 80% of its filled states, over all its element's atoms, and its marks are the means around their 10% and 90% points. Its count includes its share of the bonds, so a formally empty shell has one too.", "Energies are from the Fermi level, and states are counted down to −17 eV. A shell may have gaps between its marks, so its centre is a mean and needn't be a level. Weight in a distant band can pull a mark far out, and the centre too.", "Densities of states are of both spins, and are converged to about 5%, except beside narrow peaks and in dips. Those at the Fermi level are averaged over about 0.1 eV, so beside a steep edge they take in its tail.", "The rest of the states lies in shells that aren't named, such as most elements' outer s, or in no orbital, as between the atoms. Most metals' empty p shells aren't projected on, so their neighbours' counts and shares take in part of that weight.", "These states are calculated without spin–orbit coupling, which would split In 5p and Sn 5p.", "The remaining notes are on the crystal's structure and ground state.", "r²SCAN puts grey tin, the reference for Sn, about 0.1 eV per atom too far below white tin, the metal (against the real difference in Mehl et al., arXiv:2010.07168). So a metal's formation energy can be about 0.1 eV too high for each Sn atom, as our fit to measured intermetallics also finds, with a wide scatter. That changes its energy above the hull only where elemental Sn is a competing phase."], "structure": {"cell": {"a": 3.26, "c": 14.044}, "sites": [["Mg", "2g", 0, 0, 0.3441], ["In", "1a", 0, 0, 0], ["Sn", "1d", 0.5, 0.5, 0.5], ["Sn", "2h", 0.5, 0.5, 0.1898]], "relaxed_in": "r²SCAN", "starting_structure": "a calculated one from the Alexandria database"}, "values": {"filled_shells": {"In 5s": {"electrons_per_atom": 1.5, "centre_eV": -4.16, "lower_mark_eV": -7.7, "upper_mark_eV": -0.9}, "In 5p": {"electrons_per_atom": 1.5, "centre_eV": -3.96, "lower_mark_eV": -8.9, "upper_mark_eV": -0.7}, "Sn 5s": {"electrons_per_atom": 1.7, "centre_eV": -6.94, "lower_mark_eV": -9.7, "upper_mark_eV": -2.0}, "Sn 5p": {"electrons_per_atom": 3.0, "centre_eV": -3.02, "lower_mark_eV": -7.2, "upper_mark_eV": -0.6}}, "states_at_the_fermi_level_per_eV_per_atom": 0.43, "mean_states_per_eV_per_atom_in_ranges_from_the_fermi_level": {"−1.5 to 0 eV": 0.42, "−0.3 to 0 eV": 0.42, "0 to 0.3 eV": 0.43, "0 to 1.5 eV": 0.44}, "shares_at_the_fermi_level_percent": {"Sn 5p": 58, "In 5p": 9, "Sn 5s": 8, "In 5s": 5, "the rest": 19}, "states_at_the_fermi_level_per_eV_per_atom_of_its_element": {"In 5s": 0.13, "In 5p": 0.24, "Sn 5s": 0.072, "Sn 5p": 0.5}}, "ground_state": {"method": "r²SCAN", "program": "our DFT code", "energy_above_hull_meV_per_atom": 121, "magnetic_order": "none"}, "notes_on_the_results": {"notes": ["Within 1.5 eV of the Fermi level the density of states, per eV and atom and averaged over about 0.1 eV, is highest (0.52) at +1.45 eV. Within 1.5 eV of the Fermi level it is lowest (0.37) at +0.50 eV."]}, "run_times": {"this_property": ["Our DFT code, r²SCAN single point with density of states (6 atoms, 363 k-points, 2,000-point k-mesh for the density of states): 29 s on 4 vCPUs (AMD EPYC)."]}}